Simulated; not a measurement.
{"formula": "RhPS4", "space_group": "P-1", "property": "phonon spectrum", "method": {"name": "harmonic phonons by finite displacements in r²SCAN+rVV10", "program": "The DFT code for the forces and phonopy 4.13 for the interpolation, with our own scripts for the force constants and sums", "known_error": "In our tests of r²SCAN on insulators without moments, the highest optical frequency at Γ, without any longitudinal shift, was typically 1.3% from the measured one (91 crystals) and the entropy at 298 K 1.2% (62), with nine in ten within about 6 and 4%, but one soft polar mode was 30% too low."}, "notes": ["The force constants are from frozen waves at 8 distinct wavevectors, on a superlattice that is at least 11 Å across.", "The LO–TO splitting is from Born charges and ε∞ found by perturbation theory with r²SCAN.", "The optical frequencies at Γ are without the shift of the longitudinal modes.", "The sums over the modes are given whether or not the crystal survives to each temperature, and leave out anharmonicity and thermal expansion.", "An instability between the calculated wavevectors could be missed, as could a weak one to a uniform strain.", "The Debye temperature is that of a Debye spectrum with the same mean frequency, and can lie far from the usual one, which rests on the sound waves.", "Wavevectors q are in the reciprocal axes of the conventional cell.", "The remaining notes are on the crystal's structure and ground state.", "The gap in r²SCAN+rVV10 is typically 20 to 30% too narrow, by our tests."], "caution": "Some of these results are doubtful; see the notes after them.", "structure": {"cell": {"a": 5.853, "b": 6.547, "c": 6.853, "alpha": 94.74, "beta": 100.21, "gamma": 89.03}, "sites": [["Rh", "2i", 0.2281, 0.3879, 0.3859], ["P", "2i", 0.2944, 0.7308, 0.7339], ["S", "2i", 0.0581, 0.7283, 0.912], ["S", "2i", 0.0698, 0.7214, 0.457], ["S", "2i", 0.4329, 0.0853, 0.2534], ["S", "2i", 0.4613, 0.4455, 0.711]], "relaxed_in": "r²SCAN+rVV10", "starting_structure": "a calculated one from the Open Quantum Materials Database"}, "values": {"has_imaginary_modes": false, "highest_frequency_cm-1": 655, "optical_frequencies_at_gamma_cm-1": [72, 91, 121, 129, 142, 147, 180, 186, 196, 201, 206, 221, 235, 237, 244, 251, 258, 263, 277, 283, 297, 301, 315, 329, 333, 422, 424, 493, 497, 543, 544, 629, 636], "highest_longitudinal_frequency_at_gamma_cm-1": 655, "frequencies_at_zone_boundary_cm-1": {"q = (0, 1/2, 1/2)": [21, 38, 44, 55, 114, 119, 126, 133, 157, 183, 187, 198, 202, 206, 218, 234, 238, 250, 256, 257, 266, 273, 281, 290, 301, 314, 328, 331, 421, 423, 494, 495, 542, 550, 627, 635], "q = (0, 1/2, 0)": [24, 33, 50, 56, 108, 114, 123, 126, 162, 183, 187, 196, 200, 209, 216, 234, 237, 251, 251, 258, 266, 274, 282, 296, 301, 315, 328, 332, 422, 423, 493, 496, 544, 550, 630, 635], "q = (0, 0, 1/2)": [25, 37, 47, 52, 106, 115, 124, 135, 154, 181, 186, 198, 201, 207, 221, 238, 239, 249, 256, 258, 264, 274, 282, 294, 301, 315, 328, 332, 421, 424, 493, 496, 542, 551, 631, 634], "q = (1/2, 0, 1/2)": [58, 75, 77, 96, 102, 113, 125, 129, 175, 177, 178, 186, 206, 208, 230, 235, 235, 238, 240, 242, 271, 274, 282, 285, 306, 306, 339, 340, 424, 425, 496, 501, 537, 545, 638, 653], "q = (1/2, 1/2, 0)": [60, 78, 82, 97, 101, 108, 125, 136, 178, 179, 181, 183, 205, 208, 229, 233, 238, 240, 241, 244, 272, 272, 282, 284, 306, 307, 339, 340, 424, 424, 497, 499, 537, 545, 641, 646], "q = (1/2, 0, 0)": [61, 61, 90, 96, 111, 111, 123, 126, 175, 177, 180, 182, 205, 206, 231, 232, 239, 240, 243, 244, 272, 272, 285, 285, 306, 306, 340, 341, 425, 426, 498, 499, 540, 540, 644, 648], "q = (1/2, 1/2, 1/2)": [73, 74, 83, 88, 104, 107, 130, 133, 176, 179, 183, 185, 206, 209, 229, 232, 235, 237, 238, 241, 268, 274, 282, 285, 306, 307, 338, 339, 423, 424, 497, 498, 540, 543, 641, 646]}, "dispersion_cm-1": {"(ζ, 0, 0)": {"ζ = 0": [0, 0, 0, 72, 92, 121, 129, 142, 147, 180, 186, 196, 201, 207, 221, 235, 237, 244, 258, 263, 265, 282, 283, 297, 302, 315, 329, 333, 422, 424, 494, 497, 544, 544, 636, 652], "ζ = 1/4*": [21, 36, 84, 88, 107, 108, 133, 140, 155, 160, 177, 184, 210, 223, 226, 232, 235, 241, 251, 264, 268, 272, 282, 288, 303, 311, 336, 339, 423, 425, 495, 499, 541, 542, 640, 650], "ζ = 1/2": [61, 61, 90, 96, 111, 111, 123, 126, 175, 177, 180, 182, 205, 206, 231, 232, 239, 240, 243, 244, 272, 272, 285, 285, 306, 306, 340, 341, 425, 426, 498, 499, 540, 540, 644, 648]}, "(0, ζ, 0)": {"ζ = 0": [0, 0, 0, 72, 91, 121, 129, 142, 147, 180, 186, 196, 201, 207, 221, 235, 240, 248, 252, 258, 263, 277, 283, 297, 301, 315, 329, 333, 422, 424, 493, 497, 544, 548, 630, 636], "ζ = 1/4*": [16, 20, 35, 64, 101, 119, 126, 131, 156, 182, 187, 196, 200, 207, 219, 233, 240, 249, 251, 258, 264, 275, 283, 297, 301, 315, 328, 333, 422, 424, 493, 496, 544, 549, 630, 636], "ζ = 1/2": [24, 33, 50, 56, 108, 114, 123, 126, 162, 183, 187, 196, 200, 209, 216, 234, 237, 251, 251, 258, 266, 274, 282, 296, 301, 315, 328, 332, 422, 423, 493, 496, 544, 550, 630, 635]}, "(0, 0, ζ)": {"ζ = 0": [0, 0, 0, 72, 91, 121, 129, 142, 147, 180, 186, 196, 201, 207, 221, 235, 240, 248, 252, 258, 263, 277, 283, 297, 301, 315, 329, 333, 422, 424, 493, 497, 544, 548, 630, 636], "ζ = 1/4*": [17, 22, 32, 64, 98, 120, 126, 138, 151, 181, 186, 197, 201, 207, 221, 236, 239, 248, 253, 258, 263, 276, 283, 296, 301, 315, 328, 332, 421, 424, 493, 496, 543, 550, 630, 635], "ζ = 1/2": [25, 37, 47, 52, 106, 115, 124, 135, 154, 181, 186, 198, 201, 207, 221, 238, 239, 249, 256, 258, 264, 274, 282, 294, 301, 315, 328, 332, 421, 424, 493, 496, 542, 551, 631, 634]}}, "density_of_states": {"bin_width_cm-1": 40, "percent_of_modes": [2, 6, 8, 8, 9, 15, 13, 11, 6, 0, 6, 0, 6, 6, 0, 3, 3]}, "mean_frequency_cm-1": 275, "mean_frequency_by_element_cm-1": {"Rh": 186, "P": 401, "S": 265}, "debye_temperature_of_the_mean_frequency_K": 527, "widest_gap_cm-1": 80, "branch_groups": [{"branches": 26, "range_cm-1": [0, 315], "kinetic_energy_percent": {"S": 68, "Rh": 23}}, {"branches": 2, "range_cm-1": [328, 341], "kinetic_energy_percent": {"S": 96}}, {"branches": 2, "range_cm-1": [421, 426], "kinetic_energy_percent": {"S": 98}}, {"branches": 2, "range_cm-1": [493, 501], "kinetic_energy_percent": {"P": 56, "S": 43}}, {"branches": 2, "range_cm-1": [536, 551], "kinetic_energy_percent": {"P": 54, "S": 46}}, {"branches": 2, "range_cm-1": [627, 655], "kinetic_energy_percent": {"P": 61, "S": 38}}], "zero_point_energy_meV_per_atom": 51.1, "vibrational_free_energy_meV_per_atom": {"50 K": 51, "100 K": 48, "200 K": 35, "298 K": 14, "600 K": -92, "1000 K": -289}, "vibrational_entropy_J_per_K_mol_atoms": {"50 K": 2.5, "100 K": 7.3, "200 K": 17.2, "298 K": 25.1, "600 K": 40.9, "1000 K": 53.3}, "isochoric_heat_capacity_J_per_K_mol_atoms": {"50 K": 4.1, "100 K": 10.4, "200 K": 17.9, "298 K": 21.0, "600 K": 23.8, "1000 K": 24.5}, "isochoric_specific_heat_at_298_K_J_per_g_K": 0.482, "mean_on_site_force_constant_N_per_m": {"Rh": 258, "P": 365, "S": 170}, "rms_displacement_along_one_axis_at_298_K_Å": null, "rms_displacement_along_one_axis_at_0_K_Å": null, "rms_displacement_by_axis_at_298_K_Å": null}, "ground_state": {"method": "r²SCAN+rVV10", "program": "dft", "energy_above_hull_meV_per_atom": 81, "magnetic_order": "none"}, "notes_on_the_results": {"notes": ["No mode is imaginary at the wavevectors that were calculated. Between them the interpolation dips to 5i cm⁻¹ in a few modes, which is probably its own error.", "The zone's boundary is listed only where a wave doubles the cell. The softest mode there has 48% of its kinetic energy on S, 40% on Rh and 12% on P, and moves the atoms mostly along a.", "The displacements are unsettled and may be far off, and the sums at 50 to 200 K are less sure than the rest, since they rest on the longest waves, which the interpolation makes too soft.", "The dispersion's lines are in the reciprocal axes of the conventional cell, and run from Γ up to the wave that doubles the primitive cell. A point with * is interpolated, which is least sure for the lowest branches, and can make a real mode imaginary. At ζ = 0 the longitudinal modes have their shift for that direction. Here the interpolation may well make the lowest modes too soft.", "The remaining notes are on the crystal's structure and ground state.", "The crystal lies 81 meV per atom above another structure of this formula, one from our own calculations in space group C2/m."]}, "run_times": {"this_property": ["r²SCAN+rVV10 single point, 163 runs: from 5 s (12 atoms, 96 k-points) to 43 s (24 atoms, 48 k-points) on 16 vCPUs, summing to 46 min.", "r²SCAN DFPT permittivity and Born charges with their ground state (12 atoms, 90 k-points, further k-points of its own for the field's response): 43 s on 16 vCPUs (Intel Xeon).", "phonopy, phonon spectrum and thermal properties from given force constants (12 atoms): 6 s on 4 vCPUs (AMD EPYC).", "phonopy, phonon density of states from given force constants (12 atoms): 4 s on 4 vCPUs (AMD EPYC).", "phonopy, phonon dispersion from given force constants (12 atoms): 2 s on 4 vCPUs (AMD EPYC).", "Together these used 12 vCPU-hours."]}}